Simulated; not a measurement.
{"formula": "FeCo4Ga3", "space_group": "R-3m", "property": "magnetic moments under pressure", "method": {"name": "r²SCAN, from cells of slightly less and more volume with the shape and atoms relaxed, at 0 K", "program": "dft", "known_error": "In our tests of r²SCAN on three strongly magnetic metals, the net moment's fall with pressure was within 12% of the measured one in two of them, but three times too small in YFe₂, and in 29 crystals whose d ln m/d ln V was 1 or more, another meta-GGA found no magnetic order in half, and typically differed by a factor of two in the rest."}, "notes": ["The remaining notes are on the crystal's structure and ground state.", "r²SCAN puts the magnetic metals Cr, Fe and Co too low in energy beside many of their compounds, so one that has been made can seem unstable, most of all where that element is among its competing phases.", "r²SCAN can give a metal moments that are too large, or that the real one lacks, and can choose the wrong order."], "caution": "The crystal's structure or ground state is in some doubt; see the notes after the results.", "structure": {"cell": {"a": 4.028, "c": 19.893}, "sites": [["Fe", "3a", 0, 0, 0], ["Co", "6c", 0, 0, 0.1255], ["Co", "6c", 0, 0, 0.3749], ["Ga", "3b", 0, 0, 0.5], ["Ga", "6c", 0, 0, 0.2527]], "relaxed_in": "r²SCAN", "starting_structure": "a guess, made by putting other elements into another crystal's structure, and relaxing or resizing it with learned potentials"}, "values": {"log_moment_slope_with_log_volume": 1.1, "hydrostatic_bulk_modulus_GPa": 179}, "ground_state": {"method": "r²SCAN", "program": "dft", "energy_above_hull_meV_per_atom": 23, "magnetic_order": "antiferromagnetic"}, "notes_on_the_results": {"notes": ["With 2% less and more volume (steps of 0.02 in ln V), and the shape and atoms relaxed, in the same magnetic order, the pressure changes by +3.77 and −3.40 GPa, which is a bulk modulus of 179 GPa. Each 1% of volume changes a by 0.33% and c by 0.35%.", "The integral of the spin density's size, which is 1.05 μB per atom, changes by −2.17% when squeezed and by +2.23% when stretched, so d ln m/d ln V is 1.10.", "The remaining notes are on the crystal's structure and ground state.", "Learned potentials relaxed some other structures of this formula and put them higher, and DFT didn't calculate them, so one may still be lower."]}, "run_times": {"this_property": ["r²SCAN relaxation in a fixed cell, 5 runs (16 atoms, 432 k-points, spin-polarised): from 17 s (1 step) to 31 s (4 steps) on 16 vCPUs (AMD EPYC), summing to 2.0 min."]}}